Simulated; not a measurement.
{"formula": "HfTiNb3", "space_group": "Cmcm", "property": "magnetic ground state among collinear orders", "method": {"name": "r²SCAN", "program": "dft", "known_error": "On metals with no moment on V to Ni or in an f shell in our tests, it told rightly whether a magnet has a net moment or is an antiferromagnet in 4 of 7, gave moments to 7 of 18 that have no magnetic order, and made weak magnets' moments several times too large. Its competing phases and elements may have used any of our builds. Put on one zero, their energies agreed within 0.13 meV per atom in nine of ten, but about one magnetic run in fifty ended in another state."}, "notes": ["The moments are spins alone, and a site's is that within a sphere whose radius is about 0.4 of its atom's shortest bond.", "A label such as Nb1 counts that element's sites, in the structure's order.", "The values with spin–orbit coupling rest on a further run, with no atom moved and the spins started along c. All the others leave it out.", "r²SCAN can give a metal moments that are too large, or that the real one lacks, and can choose the wrong order."], "caution": "Some of these results are doubtful; see the notes after them.", "values": {"magnetic_order": "antiferromagnetic", "kind_of_order_is_decided_in_this_method": true, "net_moment_μB_per_formula_unit": 0.0, "site_moments_μB": {"Hf": [0.05, -0.05], "Ti": [0.72, -0.72], "Nb1": [0.11, -0.11], "Nb2": [0.08, -0.08], "Nb3": [0.06, -0.06]}, "with_spin_orbit": {"sizes_of_spin_moments_μB": {"Ti": 0.76}}, "without_it_on_the_same_k_points": {"sizes_of_spin_moments_μB": {"Ti": 0.77}}, "list_of_orders": [{"order": "the ground state's order (spins opposed in all of the Ti–Ti pairs at 3.35 Å)", "energy_meV_per_magnetic_atom": -13.1}, {"order": "no moments", "energy_meV_per_magnetic_atom": 0}]}, "structure": {"cell": {"a": 4.706, "b": 16.507, "c": 4.798}, "sites": [["Hf", "4c", 0, 0.0532, 0.25], ["Ti", "4c", 0, 0.2486, 0.25], ["Nb", "4c", 0, 0.443, 0.25], ["Nb", "4c", 0, 0.6559, 0.25], ["Nb", "4c", 0, 0.8489, 0.25]], "relaxed_in": "r²SCAN", "starting_structure": "a calculated one from the Alexandria database"}, "ground_state": {"method": "r²SCAN", "program": "dft", "energy_above_hull_meV_per_atom": 108}, "notes_on_the_results": {"notes": ["By their coarse meshes of k-points, the list's energies can be several meV off.", "Spins are opposed in all of the Ti–Ti pairs at 3.36 Å and in none at 4.71 Å. The spins form alternating (001) layers, 2.4 Å apart.", "This is the lowest state found from 15 collinear starts. The list's distances and energies, per Ti, are from rougher runs with fewer k-points, on the structure relaxed from parallel spins. With the two compared states relaxed and with the full k-points, this state lies 17.5 meV per Ti below the state without moments."]}}